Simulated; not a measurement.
{"formula": "EuGd2O4", "space_group": "Fd-3m", "property": "effective masses", "method": {"name": "r²SCAN without spin–orbit coupling or phonons, as the bare bands' conductivity masses, averaged over each edge's carriers at 300 K", "program": "The DFT code and BoltzTraP2 26.3.1", "known_error": "We have no test on magnets or on bands as narrow as its holes', whose masses depend strongly on the functional, and whose real carriers often hop as small polarons."}, "notes": ["The distance to the next band is the least at one k-point, among the states within 0.1 eV of the edge.", "The masses are averaged over magnetic domains.", "Spin–orbit coupling on its heavy atoms can change the masses markedly.", "The moments are held in their order, which a real crystal may have lost at 300 K. Another order, even of nearly the same energy, can halve or double a heavy mass.", "r²SCAN puts europium's filled 4f states too high, so the holes here may be theirs where a real crystal's aren't.", "The remaining notes are on the crystal's structure and ground state.", "r²SCAN can make the volume of a compound of divalent Eu 5% too small.", "r²SCAN puts europium's filled 4f states too high, so the real gap may be much wider than r²SCAN's.", "r²SCAN can choose the wrong magnetic order, or give one to a crystal that really has none."], "caution": "Some of these results are doubtful; see the notes after them.", "structure": {"origin_choice": 2, "cell": {"a": 9.862}, "sites": [["Eu", "8a", 0.125, 0.125, 0.125], ["Gd", "16d", 0.5, 0.5, 0.5], ["O", "32e", 0.2647, 0.2647, 0.2647]], "relaxed_in": "r²SCAN", "starting_structure": "a calculated one from the Open Quantum Materials Database"}, "values": {"electron_mass_mₑ": 0.82, "electron_density_of_states_mass_mₑ": 1.1, "effective_density_of_conduction_states_at_300_K_per_cm3": 3.1e+19, "conduction_bottom_at": "Γ", "distance_to_the_next_conduction_band_of_its_spin_eV": 0.0, "hole_mass_mₑ": 42, "hole_density_of_states_mass_mₑ": 42, "effective_density_of_valence_states_at_300_K_per_cm3": 6.7e+21, "valence_top_at": "L", "distance_to_the_next_valence_band_of_its_spin_eV": 0.0}, "ground_state": {"method": "r²SCAN", "program": "dft", "energy_above_hull_meV_per_atom": 36, "magnetic_order": "antiferromagnetic", "kind_of_order_is_decided_in_this_method": false}, "notes_on_the_results": {"notes": ["HSE06 puts the valence top at W, so the holes' masses may differ from these.", "The gap of these bands, 0.75 eV, is well under HSE06's, 2.08, so their edges may be other states than the real ones, or have other shapes.", "The remaining notes are on the crystal's structure and ground state.", "Another structure of this formula, one built by analogy with a form of EuY₂O₄, in space group Pnma, lies 12 meV per atom below the crystal.", "The magnetic order is undecided, since the lowest states are too close to rank with confidence.", "The gap depends on the order: in r²SCAN and on the same k-points, another state, with a net moment of 7.0 μB per formula unit, has a gap that is 0.15 eV narrower."]}, "run_times": {"this_property": ["r²SCAN single point with band energies, 5 runs (14 atoms, 6×6×6 k-mesh, spin-polarised): from 40 s (bands at 46 k-points) to 2.5 min (bands at 320 k-points) on 16 vCPUs (Intel Xeon), summing to 7.1 min.", "BoltzTraP2, band interpolation and Boltzmann transport (14 atoms, 20 bands, 318 irreducible k-points): 11 s on 4 vCPUs (AMD EPYC).", "Together these used 1.9 vCPU-hours."]}}